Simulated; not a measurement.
{"title": "A matched pair for the selective deposition of Ru: Ru(EtCp)₂, with BuPO₃H₂ as the inhibitor, on oxidised TiN and on SiOCH", "precursor": "Ru(EtCp)₂ [bis(ethylcyclopentadienyl)ruthenium]", "inhibitor": "BuPO₃H₂ [butylphosphonic acid]", "co-reactant": "H₂ [hydrogen]", "series": ["Selective deposition: Ru(EtCp)₂ [bis(ethylcyclopentadienyl)ruthenium], after BuPO₃H₂ [butylphosphonic acid], on two surfaces. The first is each member in turn, and the second is methylated amorphous SiO₂ (a model of SiOCH), with 2.8 Si–CH₃ and 1.4 OH per nm²", "Selective deposition: Ru(EtCp)₂ [bis(ethylcyclopentadienyl)ruthenium], after each inhibitor, on two surfaces. The first is TiN(111), with a full layer of O in the places of the next N, and H on one O in three, and the second is methylated amorphous SiO₂ (a model of SiOCH), with 2.8 Si–CH₃ and 1.4 OH per nm²"], "method": "Plane-wave PAW DFT, on periodic slabs. Learned potentials quenched any glass and proposed the poses and paths, and r²SCAN+rVV10 refined the lowest, so it gives the structures, bond lengths and charges. The other functionals' energies are single points on those structures, with hybrids only where the slab has a gap. A lower pose or path may exist, and only a few sorts of first reaction were searched. On a layer those were up to three sorts at what is left of the surface, and one attack on the inhibitor.", "known_errors": "Such calculations failed our test of whether they predict a measured selectivity. A kinetic rule, which we fixed beforehand, turned their energies into a call of growth on one surface, on the other, or with no selectivity. It was right for 22 of 50 published cases (44%), where always saying “no selectivity” is right for 25. Of the 25 selective cases it got 6 and had 3 backwards, and it called 9 of the other 25 selective. Where all the functionals agreed it was right for 19 of 38. On 24 further cases it got 11, as does that same guess. This tests the slabs, the energies and that rule together, and says nothing of any one energy's accuracy. The simpler comparisons of rates that are given here weren't tested themselves, and neither they nor the methods' agreement should be read as a forecast of whether or where a film grows. Each surface is one small, ideal patch, which is taken to stay as it is. A rate is that of the most reactive site that was found, however scarce, so a face with few such sites can seem as reactive as one with many. Steps, grain boundaries, dirt, later reactions, the precursor's decomposition in the gas and the growth of nuclei are left out, so a ratio of first steps' rates isn't a film's selectivity. This method's transition states missed our check against measurements: r²SCAN+rVV10 put 18 of 19, mostly of small molecules on silicon and metals, lower against the gas than experiments do, and was off by 0.38 eV on average (76% of their mean size, or 3.7 decades in a rate at 250 °C), and rev-vdW-DF2 by 0.30 eV (59%). A second check judged r²SCAN+rVV10's mean errors by pass marks that we fixed beforehand. Its measurements are mostly of small molecules, and its desorptions mostly of weakly bound ones, near 200 K. The 55 free-energy barriers to desorption from metals were 22% off, mostly too high, which passes, but is no better than guessing one value for all (rev-vdW-DF2 was 30% off, mostly too low, and misses). Without Au and Ag r²SCAN+rVV10's error is 32%, which would miss. The 31 on bare oxides and graphite were 18% off, which passes (rev-vdW-DF2 was 29% off, and misses). The 20 prefactors of desorption were 1.5 decades off, mostly too high, which only just passes, but is no better than guessing one value for all. The 16 free-energy barriers to a first reaction on metals were 26% off, mostly too low, which misses (rev-vdW-DF2 was 26% off, mostly too low, and misses). The 14 free-energy barriers to a layer's decomposition on metals were 51% off, mostly too high, which misses, and is no better than guessing one value for all (rev-vdW-DF2 was 50% off, and misses). The worst was four times too high, in a perfect layer that left its fragments no free site, and 3 more layers gave no value. The 10 chances that a precursor reacts at a collision were 4.2 decades off, too high in 8, which misses, and is no better than guessing one value for all (rev-vdW-DF2 was 4.0 decades off, too high in 8, and misses). About half of those references are our estimates from the dose that saturates a face, whereas the calculation is for its best site. The 12 chances that H₂ or CH₄ reacts at a collision with a metal were 1.6 decades off, too high in 12, which passes (rev-vdW-DF2 was 1.0 decades off, too high in 10, and passes). The 43 full layers' densities were 27% off, which misses. On metals the outcome was right for 42 of 43 molecules that react on heating, and 18 of 27 that leave whole, which misses. Another 5 of its slowest cases hadn't ended. No rate was checked for a precursor of Mo, Ru or Hf, on a native oxide, or for any precursor on a layer. Our oxidised TiN ends in a closed, ordered layer, in which each O is bonded to three Ti, with no terminal OH or open Ti. In r²SCAN+rVV10 at 250 °C, eight inhibitors reacted 3 to 26 decades more slowly on it than on our amorphous TiO₂, so a real, disordered oxide on TiN may be far more reactive. The SiOCH slab may not be in its lowest form. ", "definitions": "Energies are electronic ones, in eV, with no zero-point term. A binding energy, a top and a reaction energy count from the surface and the molecule apart, and are negative where they lie lower. A reaction's top is its highest saddle, or what stands in for one, and its products may lie higher still. Its barrier is that top above the whole molecule's bound state, as it's given. No barrier was searched between that state and the gas or a path's start, so the desorption barrier is taken as the binding's size. A reaction's values are those of the site where its path was followed, and its product may lie lower at another. A table of the fastest reaction's rates takes each method's own fastest at each temperature. But on a layer each reaction's way in from the gas was followed too, and gives the top where it's the harder step. A layer's loss counts from the intact layer, with any co-reactant apart. It's that of one of the better-held molecules, so a weaker one may go sooner, and the last ones later. A method that has no value for it is given r²SCAN+rVV10's in the fates. Those and the uptakes are a freshly dosed layer's, before any co-reactant. A star marks what is bound to the surface, and ·H a molecule or ligand that has taken up a hydrogen.", "rates": {"about": "Rates are by transition-state theory, from each named method's energies on r²SCAN+rVV10's structures, with a value for each temperature. The spread is the range of the methods' logarithms. rev-vdW-DF2 and optB88-vdW are close kin, so their agreement shows little. Gases are ideal, with their translation, rigid rotation, symmetry number and spin. Calculated vibrations are r²SCAN+rVV10's harmonic ones, of the whole molecule and of the surface's light atoms that it engages. A small imaginary one counts as real, and any under 50 cm⁻¹ is raised to that. Estimated vibrations come from a rule of ours, which turns a gas's rigid motions into soft vibrations and is fitted to calculated ones, so their prefactors are only typical ones. On 919 calculated states, most of them outside that fit, it misses the free energy's thermal part by 12% on average (about 13-fold in a rate at 280 °C), and by far more with bulky ligands, so it's shifted to match a like calculated state where there is one. For a bulky precursor that is bonded or reacting on an insulator's layer, that shift instead comes from fits of ours to how tightly its structure is held, made on about 4,000 calculated states. With each face left out in turn, they miss those states' thermal part by 5% on average (about threefold in a rate at 250 °C). They're less sure in the most crowded states, and at a top that is no saddle. Every site is taken to cover 0.2 nm², to match the calculated one, to ignore its neighbours and to trap each molecule that strikes it while it's empty. Desorption follows from that by detailed balance. “At once” marks a constant over kT/h, about 10¹³ s⁻¹, where this theory fails and no spread is given. A reaction's rate is how fast an unreacted site is converted for good, if that were its only reaction. A product can fall back until its by-product leaves, or until a further step uses it up, which is assumed to take a second. Only the time that a site spends unreacted is counted, so a rate can exceed that step's. A layer's group that leaves as a molecule counts as lost only once it's in the gas. The rate includes the wait for a molecule, so it can't exceed the collisions, and methods that all reach that limit may still differ on the barrier. Tunnelling, other conformers and a weakly bound molecule's free gliding are left out, so the spread isn't the whole error. These are single steps on an ideal face, and not rates of growth.", "celsius": [150, 250, 350], "pressures_Pa": {"precursor": 10, "inhibitor": 100, "co-reactant": 100}}, "surfaces": {"oxidised TiN": {"is": "TiN(111), with a full layer of O in the places of the next N, and H on one O in three", "note": "The full, ordered layer is an idealised ending.", "work_function_eV": {"r²SCAN+rVV10": 3.53}}, "SiOCH": {"is": "methylated amorphous SiO₂ (a model of SiOCH), with 2.8 Si–CH₃ and 1.4 OH per nm²", "note": "This is one patch of 1.5 nm² of one glass, whose sites differ from each other and from other patches'. It has strained small rings, and hollows about 5 Å deep. Its methyls are all on top, where a real low-k film also has them inside, and often pores.", "slab's_band_edges_from_the_vacuum_eV": {"r²SCAN+rVV10": {"highest_filled": -7.73, "lowest_empty": -1.43}, "HSE06-D3(BJ)": {"highest_filled": -8.57, "lowest_empty": -1.24}}}}, "precursor_on_the_clean_surfaces": {"SiOCH": {"whole_molecule": {"shortest_distances_Å": {"its C to the face's H": 2.1}, "bader_charge_of_the_bound_molecule_e": 0.03, "binding_energy_eV": {"r²SCAN+rVV10": -0.84, "rev-vdW-DF2": -0.77, "optB88-vdW": -1.1, "HSE06-D3(BJ)": -0.97, "ωB97M-V": -0.9, "spread": "0.33 eV (39%)"}, "vibrations": "calculated", "desorption": {"log10_prefactor_per_second_at_250_C": 17.3, "log10_rate_constant_per_second": {"r²SCAN+rVV10": [8.6, 10.3, 11.4], "rev-vdW-DF2": [9.3, 10.9, 11.9], "optB88-vdW": [5.5, 7.8, 9.3], "HSE06-D3(BJ)": [7.0, 9.0, 10.3], "ωB97M-V": [7.8, 9.6, 10.8], "spread": [3.8, 3.1, 2.6]}}}, "fastest_reaction_by_r²SCAN+rVV10_at_250_C": {"equation": "O–H* + Ru(EtCp)₂ → O–Ru(EtCp)* + EtCpH", "doubts": ["Some of these results are doubtful; see the notes after them."], "sort": "exchange of its EtCp with the face's O–H", "lengths_at_its_top_Å": {"O–H, parting": 1.24, "H–C, forming": 1.35, "Ru–O, forming": 2.17}, "barrier_eV": {"r²SCAN+rVV10": 2.02, "rev-vdW-DF2": 1.98, "optB88-vdW": 1.91, "HSE06-D3(BJ)": 2.21, "ωB97M-V": 2.35, "spread": "0.44 eV (22%)"}, "top_eV": {"r²SCAN+rVV10": 1.18, "rev-vdW-DF2": 1.2, "optB88-vdW": 0.81, "HSE06-D3(BJ)": 1.24, "ωB97M-V": 1.44, "spread": "0.63 eV (53%)"}, "reaction_energy_with_the_by_product_in_the_gas_eV": {"r²SCAN+rVV10": 1.98, "rev-vdW-DF2": 1.89, "optB88-vdW": 1.57, "HSE06-D3(BJ)": 1.96, "ωB97M-V": 2.02, "spread": "0.45 eV (23%)"}, "desorption_barrier_of_the_by_product_eV": {"r²SCAN+rVV10": 1.73, "rev-vdW-DF2": 1.62, "optB88-vdW": 1.71, "HSE06-D3(BJ)": 1.57, "ωB97M-V": 1.57, "spread": "0.16 eV (9%)"}, "vibrations": "calculated", "log10_prefactor_per_second_at_250_C": 12.2, "notes_on_the_results": {"doubts": ["A stretch of its way has no located saddle, and a higher one may lie there."]}}, "log10_rate_of_the_fastest_reaction_per_site_per_second": {"r²SCAN+rVV10": [-18.6, -14.5, -11.5], "rev-vdW-DF2": [-17.8, -13.6, -10.9], "optB88-vdW": [-13.9, -10.6, -8.3], "HSE06-D3(BJ)": [-18.7, -14.3, -11.4], "ωB97M-V": [-19.5, -15.1]}}}, "inhibitor_on_the_clean_surfaces": {"oxidised TiN": {"cell": "0.93 nm², 112 atoms before the gas, 3×3 k-points and 540 eV", "whole_molecule": {"shortest_distances_Å": {"its O to the face's H": 1.42, "its H to the face's O": 1.58}, "its_most_stretched_bond": "O–H, by 5%", "bader_charge_of_the_bound_molecule_e": -0.02, "binding_energy_eV": {"r²SCAN+rVV10": -1.62, "rev-vdW-DF2": -1.5, "optB88-vdW": -1.61, "spread": "0.12 eV (7%)"}, "vibrations": "calculated", "desorption": {"log10_prefactor_per_second_at_250_C": 19.8, "log10_rate_constant_per_second": {"r²SCAN+rVV10": [0.6, 4.3, 6.8], "rev-vdW-DF2": [2.0, 5.4, 7.7], "optB88-vdW": [0.7, 4.4, 6.8], "spread": [1.4, 1.1, 0.9]}}}, "fastest_reaction_by_r²SCAN+rVV10_at_250_C": {"equation": "OH* + BuPO₃H₂ → O₂P(OH)Bu* + H₂O", "doubts": ["Some of these results are doubtful; see the notes after them."], "sort": "condensation of its O–H with the face's O–H group", "lengths_at_its_top_Å": {"O–H, parting": 1.47, "H–O, forming": 1.05, "Ti–O, forming": 1.98}, "barrier_eV": {"r²SCAN+rVV10": 2.41, "rev-vdW-DF2": 2.46, "optB88-vdW": 2.38, "spread": "0.08 eV (3%)"}, "reaction_energy_with_the_by_product_in_the_gas_eV": {"r²SCAN+rVV10": -0.47, "rev-vdW-DF2": -0.42, "optB88-vdW": -0.61, "spread": "0.19 eV (40%)"}, "vibrations": "calculated and estimated", "notes_on_the_results": {"doubts": ["A constrained structure stands in for its transition state, so its rate is rough."]}}, "log10_rate_of_the_fastest_reaction_per_site_per_second": {"rev-vdW-DF2": [-18.6, -13.3, -11.5], "optB88-vdW": [-17.7, -12.2, -10.0]}}, "SiOCH": {"whole_molecule": {"shortest_distances_Å": {"its O to the face's H": 1.67, "its H to the face's O": 1.85}, "bader_charge_of_the_bound_molecule_e": 0.0, "binding_energy_eV": {"r²SCAN+rVV10": -1.29, "rev-vdW-DF2": -1.19, "optB88-vdW": -1.42, "HSE06-D3(BJ)": -1.35, "ωB97M-V": -1.29, "spread": "0.23 eV (18%)"}, "vibrations": "calculated", "desorption": {"log10_prefactor_per_second_at_250_C": 19.5, "log10_rate_constant_per_second": {"r²SCAN+rVV10": [5.1, 7.9, 9.7], "rev-vdW-DF2": [6.4, 8.9, 10.6], "optB88-vdW": [3.6, 6.6, 8.7], "HSE06-D3(BJ)": [4.4, 7.3, 9.3], "ωB97M-V": [5.1, 7.9, 9.7], "spread": [2.8, 2.3, 1.9]}}}, "fastest_reaction_by_r²SCAN+rVV10_at_250_C": {"equation": "OH* + BuPO₃H₂ → O₂P(OH)Bu* + H₂O", "sort": "condensation of its O–H with the face's O–H group", "lengths_at_its_top_Å": {"O–H, parting": 1.62, "Si–O, parting": 2.16, "H–O, forming": 1.0, "Si–O, forming": 1.68}, "barrier_eV": {"r²SCAN+rVV10": 0.79, "rev-vdW-DF2": 0.8, "optB88-vdW": 0.85, "HSE06-D3(BJ)": 0.85, "ωB97M-V": 0.78, "spread": "0.07 eV (9%)"}, "reaction_energy_with_the_by_product_in_the_gas_eV": {"r²SCAN+rVV10": -0.32, "rev-vdW-DF2": -0.29, "optB88-vdW": -0.45, "HSE06-D3(BJ)": -0.42, "ωB97M-V": -0.37, "spread": "0.16 eV (50%)"}, "the_same_with_the_product_settled_to_a_lower_form_which_the_rates_do_not_use_eV": {"r²SCAN+rVV10": -0.58, "rev-vdW-DF2": -0.48, "optB88-vdW": -0.74, "HSE06-D3(BJ)": -0.67, "ωB97M-V": -0.69, "spread": "0.26 eV (45%)"}, "desorption_barrier_of_the_by_product_eV": {"r²SCAN+rVV10": 0.53, "rev-vdW-DF2": 0.46, "optB88-vdW": 0.53, "HSE06-D3(BJ)": 0.48, "ωB97M-V": 0.5, "spread": "0.07 eV (13%)"}, "vibrations": "calculated", "log10_prefactor_per_second_at_250_C": 11.7}, "log10_rate_of_the_fastest_reaction_per_site_per_second": {"r²SCAN+rVV10": [2.1, 1.5, 0.8], "rev-vdW-DF2": [1.1, 0.4, -0.1], "optB88-vdW": [1.5, 2.1, 1.4], "HSE06-D3(BJ)": [1.4, 1.4, 0.8], "ωB97M-V": [2.1, 1.5, 0.9], "spread": [1.0, 1.7, 1.5]}, "other_reactions": [{"equation": "BuPO₃H₂ → O₂P(OH)Bu* + H*, by O–H scission, opening one of the face's Si–O bonds", "notes_on_the_results": {"doubts": ["At 250 °C its product mostly falls back.", "A path with a saddle 0.29 eV lower was passed over, for its poorer product or its other stages."]}}]}}, "inhibitor_layers": {"oxidised TiN": {"form": "a layer of whole BuPO₃H₂ molecules (BuPO₃H₂ → BuPO₃H₂*)", "molecules_in_the_cell": 8, "molecules_per_nm2": 4.9, "height_Å": 8.9, "hydrogen_bonds": {"the face's O–H to its O": {"for_each_molecule": 0.6, "mean_Å": 1.66}, "its O–H to the face's O": {"for_each_molecule": 1.4, "mean_Å": 1.51}}, "share_of_the_face_hidden_from_above": 1.0, "widest_opening_from_above_Å": 0.2, "widest_opening_with_one_missing_Å": 1.3, "face's_protons_left_in_the_cell": {"O–H": 5}, "energy_of_adding_the_first_eV": {"r²SCAN+rVV10": -1.58, "rev-vdW-DF2": -1.44, "optB88-vdW": -1.64, "spread": "0.20 eV (13%)"}}, "SiOCH": {"form": "a layer of PC₄H₁₀O₃ from BuPO₃H₂, held by O–Si bonds, in place of some of the face's OH (BuPO₃H₂ + OH* → PC₄H₁₀O₃* + H₂O)", "doubts": ["Some of these results are doubtful; see the notes after them."], "molecules_in_the_cell": 1, "molecules_per_nm2": 0.7, "height_Å": 2.3, "bonds_to_the_face": {"O–Si": {"for_each_molecule": 1.0, "mean_Å": 1.64}}, "share_of_the_face_hidden_from_above": 0.27, "widest_opening_from_above_Å": 8.3, "face's_protons_left_in_the_cell": {"O–H": 1}, "energy_of_adding_the_first_eV": {"r²SCAN+rVV10": -0.58, "rev-vdW-DF2": -0.48, "optB88-vdW": -0.73, "HSE06-D3(BJ)": -0.67, "ωB97M-V": -0.69, "spread": "0.25 eV (43%)"}, "loss_by_H₂": {"equation": "C₄H₁₀O₃P* + H₂ → BuPO₃H₂ + H*", "top_eV": {"r²SCAN+rVV10": 1.57, "rev-vdW-DF2": 1.5, "optB88-vdW": 1.66, "HSE06-D3(BJ)": 1.57, "ωB97M-V": 1.81, "spread": "0.31 eV (20%)"}, "reaction_energy_with_the_by_product_in_the_gas_eV": {"r²SCAN+rVV10": 1.68, "rev-vdW-DF2": 1.48, "optB88-vdW": 1.78, "HSE06-D3(BJ)": 1.64, "ωB97M-V": 1.73, "spread": "0.30 eV (18%)"}, "vibrations": "calculated", "log10_rate_per_molecule_per_second": {"r²SCAN+rVV10": [-16.1, -12.4, -9.9], "rev-vdW-DF2": [-15.3, -11.8, -9.4], "optB88-vdW": [-17.2, -13.3, -10.7], "HSE06-D3(BJ)": [-16.0, -12.4, -9.9], "ωB97M-V": [-18.9, -14.7, -11.9], "spread": [3.6, 2.9, 2.5]}}, "notes_on_the_results": {"doubts": ["The layer that we call full hides 27% of the face, not counting the face's own groups, and has an opening 8.3 Å wide. Molecules in another form might fill that."]}}}, "precursor_on_a_full_layer": {"oxidised TiN": "It wasn't calculated, since this layer isn't shown to stay at any of these temperatures, by any of the methods."}, "precursor_on_a_layer_with_one_molecule_missing": {"oxidised TiN": "It wasn't calculated, since this layer isn't shown to stay at any of these temperatures, by any of the methods.", "SiOCH": "The cell holds one molecule, so this is the clean surface."}, "comparison": {"about": "These are calculated steps on ideal slabs, and no forecast of whether or where a film grows, even where the methods agree. A rule that we built on such steps called 22 of 50 published cases of selective deposition rightly (44%), where always saying “no selectivity” gets 25. What follows comes from the same states as the rates above. The precursor's uptake is how often an empty site gains it for at least a second. Where the bound molecule stays that long, every collision is assumed to count, less any that a calculated saddle before that state turns back. Otherwise it's the collisions times the chance of its likeliest reaction that leaves its central atom there. It has a range where a product can fall back or carry that atom off, or where the whole molecule, if it ignored its neighbours, would fill most sites but leaves within a second, as the further step that uses that state up takes a second or no time. Where r²SCAN+rVV10 has a by-product leave within that second, its calculated exit is the further step, and gives no range. By our own criterion the inhibitor stays where a lone molecule takes the layer's form within 100 s at 100 Pa, and then can't return to the gas within a second. A form that loses an H to a metal, or an acidic one to a bare metallic nitride's N or a metal's adsorbed O (whose hop to the metal is assumed), stays instead unless it's over 0.2 eV uphill in free energy, with that H adsorbed or gone as H₂ at 0.1 Pa, and always where we lack the H's energy. The layer is then taken to be complete, unless heat removes one of its molecules, or takes one over the top of a scission on a metal (other than a β hydrogen's), within a second, which may only thin it, and the precursor then has no rate. Nor has it where a form that wouldn't last crosses such a top, or loses one of two fragments other than H, sooner than it returns to the gas. Otherwise, where no form stays the surface is taken to be clean, though a few molecules may still break there, and where only another form does, whose layer wasn't calculated, the precursor has no rate. A layer is full by our own cut-off on what a further molecule gains, and a missing molecule's site is as it was before the inhibitor came. Further bonds, cross-links and reactions of a molecule's leftover ligands are left out, and only a few sorts of loss were searched. A form that has given off a by-product is assumed not to return, though on a hydroxylated oxide it might, by taking a neighbouring OH's proton.", "the_inhibitor's_fate": {"oxidised TiN": {"r²SCAN+rVV10": ["reacts too slowly to stay", "reacts too slowly to stay", "reacts too slowly to stay"], "rev-vdW-DF2": ["reacts too slowly to stay", "reacts too slowly to stay", "reacts too slowly to stay"], "optB88-vdW": ["reacts too slowly to stay", "reacts too slowly to stay", "reacts too slowly to stay"]}, "SiOCH": {"note": "These leave out its decomposition, which has no calculated rate.", "r²SCAN+rVV10": ["stays", "stays", "stays"], "rev-vdW-DF2": ["stays", "stays", "stays"], "optB88-vdW": ["stays", "stays", "stays"], "HSE06-D3(BJ)": ["stays", "stays", "stays"], "ωB97M-V": ["stays", "stays", "stays"]}}, "log10_of_the_precursor's_uptake_on_oxidised TiN_over_that_on_SiOCH": {"without the inhibitor": {"r²SCAN+rVV10": ["2.2 to 22.8", 4.3, 2.8], "rev-vdW-DF2": ["1.0 to 4.0", 2.3, 1.3], "optB88-vdW": ["2.2 to 18.1", 3.9, 2.5], "spread": [18.8, 2.0, 1.5]}}, "at_250_C": {"the inhibitor": "By r²SCAN+rVV10, on oxidised TiN the inhibitor reacts too slowly to stay, and on SiOCH it stays. On oxidised TiN that is the result of our closed, ordered layer of O, and a disordered oxide may well take the inhibitor up. On SiOCH the layer that we call full hides only 27% of the face, not counting any groups of the face's own. On SiOCH no rate is given for the layer's loss by heat.", "without the inhibitor": "By r²SCAN+rVV10, on oxidised TiN the precursor is taken up by reacting (O–H* + Ru(EtCp)₂ → O–Ru(EtCp)* + EtCpH), at under 10^-10 s⁻¹. On oxidised TiN part of that reaction's way has no calculated top, so the rate may be too high. On oxidised TiN that reaction may have an easier way than the one that is given, so the rate may be too low. On SiOCH the precursor is taken up by reacting (O–H* + Ru(EtCp)₂ → O–Ru(EtCp)* + EtCpH), at under 10^-10 s⁻¹. On SiOCH part of that reaction's way has no calculated top, so the rate may be too high. Its calculated uptake is at least tenfold faster on oxidised TiN by all 3 methods. It's under 10^-4 s⁻¹ on both by all 3 methods."}}, "run_times": {"about": "Measured hours of all the calculations that this pair draws on, most of which other records share. A card is a GPU.", "programs": ["dft", "dft", "PET-MAD-S 1.6.0", "dft-python", "simple-dftd3 1.7"], "r²SCAN+rVV10": {"core_hours": 1588.97, "card_hours": 0.04}, "rev-vdW-DF2": {"core_hours": 159.95}, "optB88-vdW": {"core_hours": 169.55}, "HSE06-D3(BJ)": {"core_hours": 1.66, "card_hours": 0.18}, "ωB97M-V": {"core_hours": 2.73, "card_hours": 0.38}, "searches, and other runs": {"core_hours": 624.66, "card_hours": 0.2}}}